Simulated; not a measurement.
{"step": "SiCl* → Cl* + Si*", "face": "TaSi₂(10-12)", "about": "Part of a network of reactions for the thermal atomic layer deposition of TaSi2 on itself. The slab was cut from the crystal at rev-vdW-DF2's lattice (a = 4.800, c = 6.586 Å), and is 7.6 Å thick, with its lowest 52% of atoms held and Si outermost. In rev-vdW-DF2 it had the lowest surface energy of 24 endings of 6 low-index faces that aren't polar, each in its smallest cell, at chemical potentials midway between those of the film's equilibria with its two neighbouring solids. In rev-vdW-DF2's tests of this slab with Cl, CO and an adatom, a finer k-mesh than the energies' moved an energy of adsorption by up to 0.009 eV (0.6%), a wider cell (where the site was the same) by 0.01 eV (0.7%), and more held layers by 0.06 eV (3.8%), where the percentages are of those energies' mean size.", "method": "Plane-wave PAW DFT in our DFT code. rev-vdW-DF2 made the structures and vibrations, from starts that learned potentials proposed, and r²SCAN+rVV10, optB88-vdW and RPBE are single points on those structures. optB88-vdW is close kin to rev-vdW-DF2, so their agreement shows little, and RPBE has no dispersion, so it binds large fragments too weakly. A star marks what is adsorbed. Each fragment is alone in its cell on a clean face, where a film that grows is crowded and rough. Energies are electronic, with no zero-point energy unless they say so. The slab is Ta27Si60, with its lowest 45 atoms held, in a cell of 1.53 nm² by 22.5 Å, with a dipole correction. Its k-mesh is 2×2 shifted for structures and 3×3 shifted for energies, which are extrapolated from a Gaussian smearing of 0.2 eV. Each energy had a search for lower electronic states. rev-vdW-DF2's also tested for a magnet, and the other methods have spin only where it found one. Wavenumbers are with the slab held still, so by the reduced mass the stretch of a bond to one of its atoms is too low, by up to about half where that atom is much the lighter. Reactants and products are each at their lowest found, and apart, from runs that aren't among those timed here. Atoms count as bonded within 1.22 times the sum of their covalent radii plus 0.1 Å, and hollows of different stacking aren't told apart.", "search": "The learned potential PET-MAD began 18 scans and 40 guesses with the bonds half made, and refined the lowest, which it also tried at 24 other places. Another learned potential climbed from 32 copies of the lowest tops. DFT tried 4 of the lowest paths, and a lower one may exist. Moves between sites and conformers are taken to be faster than the step. One calculator jumped between all these structures, which is the likely cause of any warning on its trajectory's energy.", "known_errors": ["Against 15 barriers of small molecules on Ru, Rh, Ir and NiAl, derived from measurements (three are those of functionals that match molecular beams, one of them RPBE), the mean absolute error was 0.41 eV (46% of the mean size) in rev-vdW-DF2, 0.50 (55%) in r²SCAN+rVV10, 0.35 (39%) in optB88-vdW and 0.16 (18%) in RPBE. On average rev-vdW-DF2 put the 7 from the gas 0.56 eV (77%) too low, the 5 splittings on the surface 0.29 eV (31%) too low and the 3 recombinations 0.28 eV (22%) too high. In rev-vdW-DF2, 29 differences between them of over 0.2 eV (0.87 on average) were 58% off, and 86% had the right sign. So rev-vdW-DF2 missed our pass mark (0.2 eV and 25%, with differences under 50% off and 85% right in sign). RPBE met it. Trends between faces are barely tested. No measured case had a halogen, a precursor or a large ligand, or was on Mo or a silicide.", "A random 162 steps were searched again on PET-MAD alone, about three times as hard and from another seed. In rev-vdW-DF2 its top was over 0.1 eV lower (about 14% of a typical barrier) in 24, and that much higher in 11. Only 10 of the lower ones were converged saddles that lead to the products, and those were at most 0.5 eV lower.", "As a test of the program alone, VASP made r²SCAN+rVV10 single points on the same structures for 1099 steps of smaller fragments without spin. Its barriers differed from our DFT code's by a mean 0.004 eV (0.6% of their mean size), and by at most 0.03."], "outcome": "The top is a saddle that was converged on DFT's forces, with a negative curvature along its mode. DFT relaxations from its two sides gave the structures before and after it. Those could stop at 0.05 eV/Å, so either may be a shelf and no true minimum. It's the highest point of a path of several stages, not all of which DFT followed. This stage only stretches the bond past its limit, and the step then ends over a later saddle, 0.02 eV lower in rev-vdW-DF2.", "top_above_the_reactants_eV": {"rev-vdW-DF2": 0.69, "r²SCAN+rVV10": 0.84, "optB88-vdW": 0.7, "RPBE": 0.87, "range": "0.18 eV, 23% of their mean size (0.15 eV without RPBE)"}, "reaction_energy_eV": {"rev-vdW-DF2": -0.1, "r²SCAN+rVV10": -0.12, "optB88-vdW": -0.16, "RPBE": 0.01, "range": "0.17 eV, of values near zero (0.06 eV without RPBE)", "signs": "too near zero to tell"}, "rates": {"about": "By transition-state theory, at kT/h over the highest in free energy of the top and the two sides, with no tunnelling, diffusion or count of equivalent paths. Where two fragments meet, a constant is per site, and is to be multiplied by both coverages. The adsorbate's atoms vibrate harmonically on a rigid slab, with imaginary modes and those under 50 cm⁻¹ raised to that, which understates the entropy of what is loosely bound.", "°C": [200, 300, 400], "forward": {"rev-vdW-DF2_zero_point_change_to_the_top_eV": -0.02, "rev-vdW-DF2_prefactor_over_the_top_at_300_°C_per_s": "1.9e+12", "log10_rate_constant_per_s": {"rev-vdW-DF2": [5.1, 6.3, 7.2], "r²SCAN+rVV10": [3.5, 5.0, 6.1], "optB88-vdW": [4.9, 6.2, 7.1], "RPBE": [3.2, 4.8, 5.9], "range": [1.9, 1.5, 1.3], "range_without_RPBE": [1.6, 1.3, 1.1]}}, "backward": {"rev-vdW-DF2_zero_point_change_to_the_top_eV": -0.01, "rev-vdW-DF2_prefactor_over_the_top_at_300_°C_per_s": "5.3e+12", "log10_rate_constant_per_s": {"rev-vdW-DF2": [4.4, 5.9, 6.9], "r²SCAN+rVV10": [2.7, 4.5, 5.7], "optB88-vdW": [3.7, 5.3, 6.4], "RPBE": [3.7, 5.3, 6.4], "range": [1.7, 1.4, 1.2], "range_without_RPBE": [1.7, 1.4, 1.2]}}}, "in_rev-vdW-DF2": {"apart": {"SiCl*": "Si to 2 Si and 2 Ta", "Cl*": "Cl to 1 Si and 1 Ta", "Si*": "Si to 3 Si and 1 Ta"}, "along_the_path": {"before": {"eV_against_the_top_on_the_structures_mesh": -0.68, "parting_Si1–Cl2_Å": 2.08, "bonded": "Si to 2 Si and 2 Ta"}, "top": {"eV_against_the_top_on_the_structures_mesh": 0.0, "parting_Si1–Cl2_Å": 2.25, "bonded": "Si to 2 Si and 2 Ta; Cl to 1 Ta"}, "after": {"eV_against_the_top_on_the_structures_mesh": -0.06, "parting_Si1–Cl2_Å": 2.81, "bonded": "Si to 2 Si and 2 Ta; Cl to 1 Si and 1 Ta"}}, "at_the_top": {"bonds_to_the_slab_Å": {"Si1–Si(s)": [2.36, 2.55], "Si1–Ta(s)": [2.65, 2.77], "Cl2–Ta(s)": [2.87]}, "own_bonds_Å": {"Si1–Cl2": 2.25}, "bader_charge_e": -0.48, "bader_charges_e": {"Si1": 0.2, "Cl2": -0.67}, "work_function_eV": {"clean": 4.94, "with_it": 4.93}, "d_band_centre_of_the_bonded_atoms_when_clean_eV": 0.59, "largest_move_of_a_slab_atom_Å": 0.24, "wavenumbers_cm-1": "31i 101 148 202 269 333", "structure_Å": "Si1 0.00 0.00 0.46; Cl2 0.52 -1.85 1.62; Ta(s) -1.85 -0.57 -1.53; Ta(s) 1.13 -1.74 -1.18; Si(s) -1.12 2.01 -0.65; Si(s) 2.06 0.80 -0.35"}}, "run_times": ["a search for a fragment's poses with the learned potential PET-MAD (89 atoms): 236 s on 16 vCPUs (AMD EPYC).", "a search for a step's saddles with the learned potential PET-MAD (89 atoms): 407 s on 16 vCPUs (AMD EPYC).", "rev-vdW-DF2 search for a saddle and its ends in our DFT code, with the learned potential PET-MAD choosing the steps, 5 runs (89 atoms): 397 to 1,681 s each on 16 vCPUs (AMD EPYC).", "rev-vdW-DF2 relaxation of a slab in our DFT code (87 atoms): 36 s on 16 vCPUs (AMD EPYC).", "rev-vdW-DF2 single point on a slab in our DFT code, with a search for lower electronic states, 3 runs (87 to 89 atoms): 24 to 365 s each on 16 vCPUs (AMD EPYC).", "r²SCAN+rVV10 single point on a slab in our DFT code, with a search for lower electronic states, 2 runs (87 to 89 atoms): 109 to 231 s each on 16 vCPUs (AMD EPYC).", "optB88-vdW single point on a slab in our DFT code, with a search for lower electronic states, 2 runs (87 to 89 atoms): 45 to 69 s each on 16 vCPUs (AMD EPYC).", "RPBE single point on a slab in our DFT code, with a search for lower electronic states, 2 runs (87 to 89 atoms): 39 to 71 s each on 16 vCPUs (AMD EPYC).", "searches for saddles and their ends with a learned potential, and not DFT (89 atoms): 28 s on one shared H100.", "rev-vdW-DF2 force constants of an adsorbate by finite differences in our DFT code (89 atoms): 279 s on 16 vCPUs (AMD EPYC)."]}